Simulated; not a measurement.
{"formula": "CdO", "space_group": "Fm-3m", "property": "a first look at the phonon spectrum and its stability", "method": {"name": "harmonic phonons in a learned potential, starting from the crystal as relaxed in r²SCAN", "program": "the learned potential PET-OMat", "settings": {"potential": "PET-OMat"}, "run_in": "PET-OMat", "by_quantity": ["standard entropy: PET-OMat, harmonic, on a structure that the potential relaxed and DFT didn't, at 298 K", "heat capacity: PET-OMat, harmonic, at constant volume, on a structure that the potential relaxed and DFT didn't, at 298 K", "highest phonon at Γ without LO–TO splitting: PET-OMat, harmonic, on a structure that the potential relaxed and DFT didn't"], "in_general": "The potential, and not DFT, relaxes the crystal. Force constants come from moving each atom in a supercell. A potential has no electric fields or spins, so the LO–TO splitting is missing. In PET-MAD, 14 of 217 non-magnetic crystals known at room temperature have imaginary modes, and nine in ten of the stable ones' entropies lie within 8% of measured ones (CRC Handbook; Robie and Hemingway, 1995). The potential gives the forces, and no DFT is run. Our own scripts relax the crystal, and find the force constants and frequencies at the calculated wavevectors. phonopy interpolates, and the scripts sum over its modes."}, "notes": ["Dispersion: every mode's frequency in cm⁻¹ along three lines from Γ, in the reciprocal axes of the conventional cell, up to the wave that doubles the primitive cell. A point with * is interpolated."], "structure": {"cell": {"a": 4.706}, "sites": [["Cd", "4a", 0, 0, 0], ["O", "4b", 0.5, 0.5, 0.5]], "relaxed_in": "r²SCAN", "starting_structure": "a measured one from the Crystallography Open Database"}, "values": {"has_no_imaginary_phonon_by_a_learned_potential": true, "lowest_optical_phonon_at_Γ_(negative_if_imaginary)_by_a_learned_potential_in_cm⁻¹": 231, "highest_phonon_at_Γ_without_the_LO_shift_by_a_learned_potential_in_cm⁻¹": 231, "lowest_phonon_among_the_waves_that_double_the_cell_(negative_if_imaginary)_by_a_learned_potential_in_cm⁻¹": 86, "most_imaginary_phonon_(negative_or_0_if_there_is_none)_by_a_learned_potential_in_cm⁻¹": 0, "top_of_the_phonon_spectrum_by_a_learned_potential_in_cm⁻¹": 418, "mean_phonon_frequency_by_a_learned_potential_in_cm⁻¹": 202, "ratio_of_the_lowest_phonon_gap's_upper_edge_to_its_lower_(1_if_there_is_no_gap)_by_a_learned_potential": 1, "zero-point_energy_by_a_learned_potential_in_meV_per_atom": 37.6, "vibrational_entropy_at_298_K_by_a_learned_potential_in_J/(K·mol_of_atoms)": 30.6, "harmonic_heat_capacity_at_298_K_by_a_learned_potential_in_J/(K·mol_of_atoms)": 22.7}, "notes_on_the_results": {"notes": ["Harmonic phonons in the learned potential PET-OMat, which learned PBE, from moving each atom in a supercell at least 16 Å across. The potential itself relaxed the crystal, to 13.70 Å³ per atom, and every value here is for that structure, which DFT didn't relax.", "Stability: no mode is imaginary at the wavevectors that were calculated, and the interpolation finds none between them, though it can miss a weak instability to a uniform strain.", "At Γ the optical modes are at 231 (×3) cm⁻¹. The whole spectrum's top is 418 cm⁻¹.", "On the zone's boundary, where a wave doubles the cell, the lowest mode at each point is 86 cm⁻¹ at X and 97 cm⁻¹ at L. The softest has 94% of its kinetic energy on Cd, and moves the atoms mostly across the wavevector. Cd moves furthest.", "The spectrum has no gap wider than 6 cm⁻¹.", "The mean frequency is 202 cm⁻¹. By element it is 117 for Cd and 288 for O. At 298 K the root-mean-square displacement along one axis is 0.085 Å for Cd and 0.099 Å for O.", "The zero-point energy is 37.6 meV per atom, and the vibrational free energy, with it, is −10 meV per atom at 298 K, −134 at 600 K and −358 at 1000 K. At 298 K the entropy is 30.6 and the heat capacity at constant volume 22.7 J/(K·mol of atoms), which is 91% of 3R. These leave out anharmonicity, thermal expansion and any part of the electrons or spins.", "Along (ζ, 0, 0), ζ = 0: 0 (×3), 231 (×3); ζ = 1/4*: 45 (×2), 77, 248 (×2), 334; ζ = 1/2: 66 (×2), 135, 265 (×2), 376; ζ = 3/4*: 81 (×2), 146, 283 (×2), 364; ζ = 1: 86 (×2), 136, 292 (×2), 361.", "Along (ζ, ζ, 0), ζ = 0: as above; ζ = 1/4: 54, 56, 108, 199, 253, 401; ζ = 1/2: 96, 99, 159, 177, 302, 385; ζ = 3/4: 92, 126, 131, 253, 339, 345; ζ = 1: 86 (×2), 136, 292 (×2), 361.", "Along (ζ, ζ, ζ), ζ = 0: as above; ζ = 1/8*: 37 (×2), 71, 228 (×2), 342; ζ = 1/4*: 66 (×2), 128, 213 (×2), 417; ζ = 3/8*: 87 (×2), 175, 188 (×2), 408; ζ = 1/2: 97 (×2), 175 (×2), 189, 409."]}, "run_times": {"this_calculation": ["The learned potential PET-OMat, relaxation, and finite-displacement phonons in a supercell (256 atoms, 12 displacements): 16 s on 4 vCPUs (AMD EPYC).", "phonopy, phonon spectrum and thermal properties from given force constants (2 atoms): 2 s on 4 vCPUs (AMD EPYC).", "phonopy, phonon dispersion from given force constants (2 atoms): 2 s on 4 vCPUs (AMD EPYC).", "Together these used 80 vCPU-seconds."]}}